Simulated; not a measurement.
{"formula": "BaRuTeO6", "space_group": "P312", "property": "orbital make-up of the electronic states", "method": {"name": "r²SCAN, with Löwdin's projections of the states", "program": "our DFT code", "known_error": "In our tests on 61 crystals, our DFT code and VASP agreed within 0.05 eV on a centre and 1 point on a share nine times in ten, but another choice of orbitals often changes a share by 10 to 60% of itself, and typically moves a centre by 0.1 eV, or by 0.3 for an early metal's d and 0.7 for a metal's p."}, "notes": ["Our DFT code projects the states on free atoms' orbitals, made orthogonal by Löwdin's method, and our own script averages over energy, so counts and shares are approximate.", "A shell's centre is the mean energy of the middle 80% of its filled states, over all its element's atoms, and its marks are the means around their 10% and 90% points. Its count includes its share of the bonds, so a formally empty shell has one too.", "What a shell has below the lowest energy that is counted, as in the 2s bands of N, O and F, is left out, so its count can be short.", "Energies are from the valence-band top, and states are counted down to −12 eV, or −17 for Ba 5p and Te 5s. A shell may have gaps between its marks, so its centre is a mean and needn't be a level. Weight in a distant band can pull a mark far out, and the centre too.", "The shares of the highest filled and the lowest empty state are means over any states that are degenerate with them. Those within 0.3 eV can differ, since a flatter band nearby can outweigh that state.", "The rest of the states lies in shells that aren't named, such as most elements' outer s, or in no orbital, as between the atoms. Most metals' empty p shells aren't projected on, so their neighbours' counts and shares take in part of that weight.", "The empty d shell of Ba is projected on for the shares, and not for the counts.", "The d shell of Ba is wide enough to take in part of the neighbours' states, so its weight in the filled states can be too high.", "These states are calculated without spin–orbit coupling, which would split Ba 5p and Te 5p.", "The remaining notes are on the crystal's structure and ground state.", "The magnetic orders were compared without spin–orbit coupling, which is strong on Ru, and can change which is lowest.", "r²SCAN can choose the wrong magnetic order, or give one to a crystal that really has none."], "caution": "The crystal's structure or ground state is in some doubt; see the notes after the results.", "structure": {"cell": {"a": 5.273, "c": 5.759}, "sites": [["Ba", "1a", 0, 0, 0], ["Ru", "1d", "1/3", "2/3", 0.5], ["Te", "1f", "2/3", "1/3", 0.5], ["O", "6l", 0.3905, 0.0066, 0.6917]], "relaxed_in": "r²SCAN", "starting_structure": "a calculated one, made by putting other elements into a structure from the Materials Project or the Crystallography Open Database and relaxing it with the learned potential PET-OMat"}, "values": {"filled_shells": {"Ba 5p": {"electrons_per_atom": 5.9, "centre_eV": -11.99, "lower_mark_eV": -12.2, "upper_mark_eV": -10.7}, "Ru 4d": {"electrons_per_atom": 5.8, "centre_eV": -3.74, "lower_mark_eV": -7.1, "upper_mark_eV": -0.5}, "Te 5s": {"electrons_per_atom": 0.8, "centre_eV": -10.65, "lower_mark_eV": -12.0, "upper_mark_eV": -5.3}, "Te 5p": {"electrons_per_atom": 1.3, "centre_eV": -6.95, "lower_mark_eV": -7.6, "upper_mark_eV": -4.2}, "O 2p": {"electrons_per_atom": 5.0, "centre_eV": -4.21, "lower_mark_eV": -7.1, "upper_mark_eV": -2.4}}, "shares_within_0.3_eV_of_the_valence_band_top_percent": {"Ru 4d": 67, "O 2p": 27, "Te 5s": 2, "Te 5p": 1, "Ba 5d": 1, "the rest": 2}, "shares_within_0.3_eV_of_the_conduction_band_bottom_percent": {"Ru 4d": 68, "O 2p": 27, "Te 5p": 1, "Te 5s": 1, "Ba 5d": 1, "the rest": 2}, "shares_of_the_highest_filled_state_percent": {"Ru 4d": 69, "O 2p": 28, "Te 5p": 2, "Ba 5d": 1, "the rest": 1}, "shares_of_the_lowest_empty_state_percent": {"Ru 4d": 65, "O 2p": 28, "Te 5s": 3, "Ba 5d": 1, "the rest": 2}}, "ground_state": {"method": "r²SCAN", "program": "our DFT code", "energy_above_hull_meV_per_atom": 0, "magnetic_order": "antiferromagnetic", "kind_of_order_is_decided_in_this_method": false}, "notes_on_the_results": {"notes": ["The highest energy at which Ba 5p holds most of the states is −11.83 eV, and the next band begins 0.60 eV above that.", "The remaining notes are on the crystal's structure and ground state.", "The magnetic order is undecided, since the lowest states are too close to rank with confidence.", "The gap depends on the order: in r²SCAN and on the same k-points, another state, with a net moment of 2.0 μB per formula unit, has a gap that is 0.09 eV narrower.", "Without a U, the gap in r²SCAN of a compound with moments on an open d shell can be several times too narrow."]}, "run_times": {"this_property": ["Our DFT code, r²SCAN single point with density of states, 2 runs (18 atoms, 147 k-points, 720-point k-mesh for the density of states, spin-polarised): 32 to 40 s each on 16 vCPUs (AMD EPYC).", "Of these, the runs added for the analysis of the shells (methods run: r²SCAN) used 11 vCPU-minutes.", "Of these, the runs added for the analysis of the band edges (methods run: r²SCAN) used 8.5 vCPU-minutes.", "A calculation may also rest on runs that weren't added for it."]}}